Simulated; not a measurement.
{"formula": "RbHg2GaF8", "space_group": "P-1", "property": "relaxed structure and formation energy", "method": {"name": "r²SCAN", "program": "dft", "known_error": "On oxides and halides in our tests, it missed measured formation enthalpies by 0.07 eV per atom and volumes by 1% on average. Its competing phases and elements may have used any of our builds. Put on one zero, their energies agreed within 0.13 meV per atom in nine of ten, but about one magnetic run in fifty ended in another state."}, "notes": ["The values with spin–orbit coupling rest on a further run, with no atom moved. All the others leave it out.", "The hull is built from a list of measured and predicted phases of these elements, in the same method. Most of those were relaxed by a learned potential and then loosely by DFT, which in a few left the potential's cell as it was.", "A label such as F1 counts that element's sites, in the structure's order.", "The formation energy is relative to bcc Rb, solid Hg, α-Ga and F₂ molecules.", "Our list of phases has no other structure of this formula, so none was compared.", "The gap of a halide in r²SCAN is typically 25 to 35% too narrow, by our tests."], "caution": "Some of these results are doubtful; see the notes after them.", "values": {"formation_energy_eV_per_atom": -2.262, "energy_above_hull_meV_per_atom": 57, "cohesive_energy_eV_per_atom": 3.22, "band_gap_eV": 2.73, "gap_is_direct": false, "least_direct_gap_eV": 2.78, "density_g_per_cm3": 6.62, "volume_Å3_per_atom": 14.81, "magnetic_order": "none", "formation_energy_with_spin_orbit_eV_per_atom": -2.252, "band_gap_with_spin_orbit_eV": 2.7, "least_direct_gap_with_spin_orbit_eV": 2.77, "dimensions_of_bonding": 3, "is_polar": false, "nearest_neighbours_Å": {"Ga–F": 1.87, "Hg–F": 2.09, "Rb–F": 2.82}, "neighbours": {"Rb": "12 F at 2.82 to 3.31 Å", "Hg": "7 F at 2.09 to 2.65 Å [1 more F at 2.91 Å]", "Ga": "6 F (2 at 1.87, 2 at 1.91 and 2 at 1.92 Å) [GaF₆ octahedron]", "F1": "1 Ga at 1.87 Å, 1 Hg at 2.53 Å and 2 Rb at 2.82 and 3.31 Å", "F2 and F3": "1 Ga at 1.91 to 1.92 Å, 2 Hg at 2.28 to 2.65 Å and 1 Rb at 2.99 to 3.07 Å", "F4": "2 Hg at 2.09 and 2.43 Å (109° apart) and 2 Rb at 2.88 and 3.04 Å"}, "shortest_distances_of_other_pairs_Å": {"Hg–Ga": 3.27, "Rb–Ga": 3.55, "Hg–Hg": 3.69, "Rb–Hg": 3.7}, "lowest_mixture_of_other_formulas": [{"formula": "HgF2", "space_group": "Fm-3m", "share_of_atoms": 0.5, "formation_energy_eV_per_atom": -1.614, "structure_is_from": "the Materials Project"}, {"formula": "RbGaF4", "space_group": "Pmmn", "share_of_atoms": 0.5, "formation_energy_eV_per_atom": -3.024, "structure_is_by_analogy": true}], "energy_above_that_mixture_meV_per_atom": 57}, "structure": {"cell": {"a": 5.303, "b": 5.263, "c": 7.099, "alpha": 64.93, "beta": 86.04, "gamma": 81.93}, "sites": [["Rb", "1a", 0, 0, 0], ["Hg", "2i", 0.4703, 0.3828, 0.2842], ["Ga", "1b", 0, 0, 0.5], ["F", "2i", -0.0215, 0.6951, 0.7586], ["F", "2i", 0.237, 0.7549, 0.4196], ["F", "2i", 0.2861, 0.1062, 0.5884], ["F", "2i", 0.4814, 0.2581, 0.9904]], "relaxed_in": "r²SCAN", "before_relaxation": {"source": "a calculated one from the Alexandria database", "space_group": "P-1", "cell": {"a": 5.03, "b": 5.369, "c": 7.646, "alpha": 81.43, "beta": 86.78, "gamma": 89.12}, "sites": [["Rb", "1a", 0, 0, 0], ["Hg", "2i", 0.4508, 0.4594, 0.2577], ["Ga", "1b", 0, 0, 0.5], ["F", "2i", 0.1226, 0.7654, 0.6958], ["F", "2i", 0.1712, 0.8184, 0.334], ["F", "2i", 0.3154, 0.2263, 0.4965], ["F", "2i", 0.4557, 0.2707, 0.9663]]}}, "notes_on_the_results": {"notes": ["DFT reaches this structure both by itself and after a learned potential has taken the relaxation's first steps. No distortion of lower symmetry was looked for, except any that an order of spins or orbitals brings, so the crystal may be unstable against one.", "The crystal's relaxation moved far from the starting structure.", "Through its 7 F, Hg shares edges with 3 Hg and 2 Ga, and a corner with 1 Ga. Through its 6 F, Ga shares edges with 4 Hg, and corners with 2 Hg. That count leaves out Rb.", "No moments survive from a start with parallel spins.", "The band gap is indirect, from a point near k = (0.29, 0, −0.37) to Γ. The least direct gap lies at Γ. Here k is in the reciprocal axes of the conventional cell."]}, "run_times": {"relaxation_and_ground_state": ["The learned potential PET-MAD, first guess at the structure, which DFT may not use (12 atoms): 21 s on 4 vCPUs (AMD EPYC).", "r²SCAN single point, 3 runs (12 atoms): from 9 s (45 k-points) to 26 s (60 k-points, spin-polarised) on 4 vCPUs (Intel Xeon), summing to 60 s.", "r²SCAN single point (12 atoms, 245 k-points): 16 s on 16 vCPUs (Intel Xeon).", "r²SCAN relaxation, 4 runs (12 atoms): from 6 s (45 k-points, 2 steps) to 22 s (60 k-points, 14 steps) on 16 vCPUs (Intel Xeon), summing to 55 s.", "r²SCAN single point with band energies (12 atoms, 60 k-points, bands at 195 k-points): 15 s on 16 vCPUs (Intel Xeon).", "r²SCAN single point with band energies (12 atoms, 60 k-points, bands at 22 k-points): 20 s on 4 vCPUs (Intel Xeon).", "r²SCAN+SOC single point with band energies (12 atoms, 45 k-points, bands at 15 k-points): 13 s on 16 vCPUs (Intel Xeon).", "Together these used 33 vCPU-minutes."]}}